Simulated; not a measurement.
{"formula": "MgGa2", "space_group": "P6_3/mmc", "property": "Seebeck coefficient against doping and temperature", "of": {"carriers": "holes"}, "method": {"name": "Boltzmann equation at a constant relaxation time, on HSE06's bands with spin–orbit coupling, as our own script fitted them to its levels and r²SCAN's", "program": "The DFT code and BoltzTraP2 26.3.1", "known_error": "In our tests on five undoped semimetals at 300 K, it had the wrong sign in two, and missed the measured coefficients by 8 to 79 μV/K, while it gave another, Fe₂VAl, a false gap of about 1 eV. In later tests with the DFT code on ScAs and WSi₂, whose bands overlap by over 1 eV, it had the right signs, and missed their small coefficients by up to 7 μV/K. Our only test on a doped crystal whose bands overlap by over 0.1 eV in r²SCAN was Cu₃SbSe₄, which is really a semiconductor, and there it missed measured coefficients by up to 370 μV/K."}, "notes": ["Each mass is that of one parabolic band with as many holes and the same conductivity or Seebeck coefficient. Those are of the holes alone, and count the undoped crystal's own among them.", "The values without an axis are for grains of all orientations side by side.", "While one sign of carrier conducts, the coefficient depends on how the relaxation time changes with energy, and not on its length. The second set of values has scattering in proportion to the density of states, which in doped crystals missed measurements by more, nearly always falling short, and sometimes had the wrong sign. Among undoped semimetals it had the measured sign in CoSi, NbP, NbAs, TaAs and ScAs, but on r²SCAN's bands not in Fe₂VAl.", "Doping only moves the Fermi level in the static crystal's bands, which is crude at 10²¹ per cm³. Phonon drag and polarons are left out, and whether the crystal can be so doped or so heated isn't calculated."], "caution": "Some of these results are doubtful; see the notes after them.", "structure": {"cell": {"a": 4.283, "c": 6.937}, "sites": [["Mg", "2b", 0, 0, 0.25], ["Ga", "4f", "1/3", "2/3", 0.0533]], "relaxed_in": "r²SCAN", "starting_structure": "a measured one from the Crystallography Open Database"}, "values": {"seebeck_coefficient_microvolt_per_K": null}, "ground_state": {"method": "r²SCAN", "program": "dft", "energy_above_hull_meV_per_atom": 0, "magnetic_order": "none"}, "notes_on_the_results": {"notes": ["The interpolation misses further points by about 17 meV, which is more than our check allows. So the figures are only a guide, and aren't counted as this crystal's values.", "The bands are r²SCAN's, corrected by a fit to HSE06's own levels at 54 k-points. Near the edges the fit misses a point that is left out of it by about 7 meV, on average.", "The bands have an overlap of 1.91 eV, against an overlap of 1.67 eV in r²SCAN with spin–orbit coupling. A narrow gap or an overlap can change much with the method, and these results with it.", "Within 0.3 eV of their top, the valence bands have maxima at Γ (one valley), at a point near k = (0.06, 0, 0) (6 valleys, 0.03 eV lower), at Γ (one valley, 0.06 eV lower) and at a point near k = (0.02, 0.01, 0) (one valley, 0.28 eV lower). Here k is in the reciprocal axes of the conventional cell. Valleys with a barrier of under 15 meV between them count as one.", "BoltzTraP2 interpolated the bands from 761 k-points that symmetry leaves distinct, and misses further points in and around the overlap by about 17 meV.", "If the real crystal has a gap, even HSE06 may leave it too narrow or closed, since the structure was relaxed without one, which can move the bonds that set it.", "The undoped crystal's own electrons and holes change the coefficient by 10 μV/K or more up to 10²¹ per cm³ at 300 K, up to 10²¹ at 600 K and up to 10²¹ at 900 K, and the second set's often at heavier doping and lower temperature too. Those values, of which some even have their sign reversed, hang on the overlap, and on giving electrons and holes the same relaxation time.", "The undoped values hang on the overlap, and the coefficient above all on the assumption that electrons and holes have the same relaxation time.", "No doping that was calculated gives the coefficient the carriers' own sign, so they have no power factor."]}, "run_times": {"this_property": ["r²SCAN+SOC single point with band energies, 10 runs (6 atoms, 600 k-points): from 8 s (bands at 48 k-points) to 16 s (bands at 124 k-points) on 16 vCPUs (AMD EPYC), summing to 2.1 min.", "Gaussian-process model of a hybrid's correction to the bands, 4 runs: 1 to 2 s each on 4 vCPUs (Intel Xeon), summing to 6 s.", "HSE06+SOC single point with band energies, 3 runs (6 atoms, 75 k-points, light settings): from 3.5 min (bands at 13 k-points) to 5.3 min (bands at 18 k-points) on 16 vCPUs (AMD EPYC), summing to 13 min.", "BoltzTraP2, band interpolation and Boltzmann transport (6 atoms, 11 bands, 761 irreducible k-points): 54 s on 4 vCPUs (Intel Xeon).", "BoltzTraP2, band interpolation and search for valleys (6 atoms, 11 bands, 761 irreducible k-points): 47 s on 4 vCPUs (Intel Xeon).", "Together these used 4.1 vCPU-hours."]}}